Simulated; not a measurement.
{"formula": "Ca2Ni7P4", "space_group": "Pmn2_1", "property": "electric field gradients and quadrupole couplings", "method": {"name": "r²SCAN", "program": "our DFT code", "known_error": "In our tests on 74 crystals, 83 quadrupole couplings of various elements lay typically 10% from the measured ones, and within 25% four times in five, though small ones can be far off."}, "notes": ["The gradients are for atoms at rest. Vzz is the tensor's principal value of largest size. A coupling is the size of eQVzz/h, for the isotope's tabulated quadrupole moment Q (Stone, IAEA, INDC(NDS)-0833, 2021). A site's number counts its element's sites in the structure's order."], "caution": "Some of these results are doubtful; see the notes after them.", "values": {"sites": {"Ca1": {"Vzz_1e21_V_per_m2": 0.8, "asymmetry": 0.86, "Vzz_axis": "at 89° to its shortest bond (to P)", "isotope": "43Ca", "quadrupole_coupling_size_MHz": 0.787, "highest_NQR_line_MHz": 0.155}, "Ca2": {"Vzz_1e21_V_per_m2": -1.21, "asymmetry": 0.66, "Vzz_axis": "at 40° to its shortest bond (to P)", "isotope": "43Ca", "quadrupole_coupling_size_MHz": 1.19, "highest_NQR_line_MHz": 0.243}, "Ni1": {"Vzz_1e21_V_per_m2": -1.2, "asymmetry": 0.78, "isotope": "61Ni", "quadrupole_coupling_size_MHz": 4.69, "highest_NQR_line_MHz": 2.57}, "Ni2": {"Vzz_1e21_V_per_m2": -2.24, "asymmetry": 0.16, "isotope": "61Ni", "quadrupole_coupling_size_MHz": 8.79, "highest_NQR_line_MHz": 4.42}, "Ni3": {"Vzz_1e21_V_per_m2": -1.31, "asymmetry": 0.71, "isotope": "61Ni", "quadrupole_coupling_size_MHz": 5.14, "highest_NQR_line_MHz": 2.78}, "Ni4": {"Vzz_1e21_V_per_m2": -3.7, "asymmetry": 0.22, "isotope": "61Ni", "quadrupole_coupling_size_MHz": 14.5, "highest_NQR_line_MHz": 7.31}, "Ni5": {"Vzz_1e21_V_per_m2": 3.11, "asymmetry": 0.9, "isotope": "61Ni", "quadrupole_coupling_size_MHz": 12.2, "highest_NQR_line_MHz": 6.87}, "Ni6": {"Vzz_1e21_V_per_m2": 0.63, "asymmetry": 0.45, "isotope": "61Ni", "quadrupole_coupling_size_MHz": 2.46, "highest_NQR_line_MHz": 1.27}, "Ni7": {"Vzz_1e21_V_per_m2": -1.36, "asymmetry": 0.2, "isotope": "61Ni", "quadrupole_coupling_size_MHz": 5.34, "highest_NQR_line_MHz": 2.69}, "P1": {"Vzz_1e21_V_per_m2": -2.52, "asymmetry": 0.16}, "P2": {"Vzz_1e21_V_per_m2": -1.55, "asymmetry": 0.0}, "P3": {"Vzz_1e21_V_per_m2": -1.17, "asymmetry": 0.28}, "P4": {"Vzz_1e21_V_per_m2": -1.94, "asymmetry": 0.07}}}, "structure": {"cell": {"a": 3.667, "b": 9.126, "c": 10.292}, "sites": [["Ca", "2a", 0, 0.0607, 0], ["Ca", "2a", 0, 0.4379, 0.2154], ["Ni", "2a", 0, 0.0602, 0.6939], ["Ni", "2a", 0, 0.0945, 0.2995], ["Ni", "2a", 0, 0.3042, 0.7939], ["Ni", "2a", 0, 0.4154, 0.52], ["Ni", "2a", 0, 0.6843, 0.4799], ["Ni", "2a", 0, 0.7285, 0.8865], ["Ni", "2a", 0, 0.7474, 0.1207], ["P", "2a", 0, 0.1812, 0.5028], ["P", "2a", 0, 0.4784, 0.9346], ["P", "2a", 0, 0.8134, 0.6834], ["P", "2a", 0, 0.8429, 0.3101]], "relaxed_in": "r²SCAN", "starting_structure": "a measured one from the Crystallography Open Database"}, "ground_state": {"method": "r²SCAN", "program": "our DFT code", "energy_above_hull_meV_per_atom": 0, "magnetic_order": "none"}, "notes_on_the_results": {"notes": ["The gradient at Ni1, Ni2, Ni3, Ni4, Ni5, Ni6 and Ni7 is less sure than the known error says. In our repeats of gradients over 0.3 × 10²¹ V/m² that passed our other checks, our DFT code's and VASP's sizes differed by over a quarter at 17 of 48 sites of Ni and 12 of 44 of Ir, against 4% of all others.", "At Ni1, Ni2, Ni3, Ni4, Ni5, Ni6, Ni7, P1, P2, P3 and P4, a coarser mesh of k-points may change the gradient by up to a quarter, or by 0.04 × 10²¹ V/m² where it is small.", "Where the asymmetry is near 1, Vzz's sign and axis say little."]}, "run_times": {"this_property": ["Our DFT code, r²SCAN single point with electric field gradients, 2 runs (26 atoms): 53 s (144 k-points) and 78 s (320 k-points) on 16 vCPUs (AMD EPYC)."]}}